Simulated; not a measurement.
{"formula": "Cu2ZnSiTe2S2", "space_group": "C2", "property": "effective masses", "method": {"name": "r²SCAN without spin–orbit coupling or phonons, as the bare bands' conductivity masses, averaged over each edge's carriers at 300 K", "program": "The DFT code and BoltzTraP2 26.3.1", "known_error": "In our tests against HSE06 with spin–orbit coupling, r²SCAN's mean masses were 8% off for the electrons of 12 semiconductors and 13% off for the holes of nine, which were mostly too light."}, "notes": ["A carrier's mass is the harmonic mean over directions.", "The distance to the next band is the least at one k-point, among the states within 0.1 eV of the edge.", "Spin–orbit coupling on its heavy atoms can change the masses markedly.", "The remaining notes are on the crystal's structure and ground state.", "r²SCAN puts Cu's and Ag's filled d levels too high, so such a compound's gap is typically 0.6 to 1.1 eV too narrow, and can close."], "values": {"electron_mass_mₑ": 0.2, "electron_masses_by_direction_mₑ": {"along b": 0.18, "at 20° from c": 0.21, "at 20° from the normal to the bc plane": 0.22}, "electron_density_of_states_mass_mₑ": 0.2, "effective_density_of_conduction_states_at_300_K_per_cm3": 2.2e+18, "conduction_bottom_at": "Γ", "distance_to_the_next_conduction_band_eV": 0.55, "hole_mass_mₑ": 0.99, "hole_masses_by_direction_mₑ": {"at 29° from the normal to the ab plane": 0.78, "along b": 0.94, "at 29° from a": 1.5}, "hole_density_of_states_mass_mₑ": 1.7, "effective_density_of_valence_states_at_300_K_per_cm3": 5.8e+19, "valence_top_at": "Γ", "distance_to_the_next_valence_band_eV": 0.01}, "structure": {"cell": {"a": 12.405, "b": 5.602, "c": 5.575, "beta": 115.35}, "sites": [["Cu", "4c", 0.2496, 0, 0.3062], ["Zn", "2a", 0, 0.4745, 0], ["Si", "2b", 0, 0.0402, 0.5], ["Te", "4c", 0.1335, 0.7689, 0.871], ["S", "4c", 0.1192, 0.245, 0.383]], "relaxed_in": "r²SCAN", "starting_structure": "a calculated one from the Open Quantum Materials Database"}, "ground_state": {"method": "r²SCAN", "program": "dft", "energy_above_hull_meV_per_atom": 54, "magnetic_order": "none"}, "run_times": {"this_property": ["r²SCAN single point with band energies, 5 runs (8 atoms, 48 k-points): from 13 s (bands at 95 k-points) to 76 s (bands at 320 k-points) on 4 vCPUs (Intel Xeon), summing to 4.5 min.", "BoltzTraP2, band interpolation and Boltzmann transport (8 atoms, 4 bands, 627 irreducible k-points): 6 s on 4 vCPUs (AMD EPYC).", "Together these used 18 vCPU-minutes."]}}